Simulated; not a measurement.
{"formula": "BaVS3", "space_group": "Cc", "property": "effective masses", "method": {"name": "r²SCAN without spin–orbit coupling or phonons, as the bare bands' conductivity masses, averaged over each edge's carriers at 300 K", "program": "The DFT code and BoltzTraP2 26.3.1"}, "notes": ["A carrier's mass is the harmonic mean over directions.", "The distance to the next band is the least at one k-point, among the states within 0.1 eV of the edge.", "A density-of-states mass is that of one band with both spins which would hold as many carriers.", "The moments are held in their order, which a real crystal may have lost at 300 K. Another order, even of nearly the same energy, can halve or double a heavy mass.", "The remaining notes are on the crystal's structure and ground state.", "r²SCAN can choose the wrong magnetic order, or give one to a crystal that really has none."], "caution": "Some of these results are doubtful; see the notes after them.", "structure": {"cell": {"a": 6.882, "b": 11.82, "c": 5.922, "beta": 99.84}, "sites": [["Ba", "4a", 0, 0.1703, 0], ["V", "4a", 0.0161, 0.457, 0.6855], ["S", "4a", 0.017, 0.2975, 0.5146], ["S", "4a", 0.2461, 0.4381, 0.0302], ["S", "4a", 0.2834, 0.0593, 0.4337]], "relaxed_in": "r²SCAN", "starting_structure": "a calculated one from the Open Quantum Materials Database"}, "values": {"electron_mass_mₑ": 3.4, "electron_masses_by_direction_mₑ": {"along b": 2.1, "at 9° from [10−1]": 4.5, "at 18° from [101]": 5.6}, "electron_density_of_states_mass_mₑ": 2.5, "effective_density_of_conduction_states_at_300_K_per_cm3": 9.7e+19, "conduction_bottom_at": "Γ", "distance_to_the_next_conduction_band_of_its_spin_eV": 0.0, "distance_to_the_conduction_bottom_of_the_other_spin_eV": 0.19, "hole_mass_mₑ": 4.7, "hole_masses_by_direction_mₑ": {"at 12° from c": 2.8, "along b": 5.4, "at 12° from the normal to the bc plane": 9.7}, "hole_density_of_states_mass_mₑ": 3.9, "effective_density_of_valence_states_at_300_K_per_cm3": 1.9e+20, "valence_top_at": "Γ", "distance_to_the_next_valence_band_of_its_spin_eV": 0.0, "distance_to_the_valence_top_of_the_other_spin_eV": 0.76}, "ground_state": {"method": "r²SCAN", "program": "dft", "energy_above_hull_meV_per_atom": 6, "magnetic_order": "ferromagnetic", "kind_of_order_is_decided_in_this_method": false}, "notes_on_the_results": {"notes": ["The gap of these bands, 0.73 eV, is well under HSE06's, 2.10, but HSE06 can overstate the gaps of such compounds, so either may be the nearer.", "The remaining notes are on the crystal's structure and ground state.", "The magnetic order is undecided, since the lowest states are too close to rank with confidence.", "The gap depends on the order: in r²SCAN and on the same k-points, another state, with opposed spins and no net moment, has a gap that is 0.11 eV wider.", "Without a U, the gap in r²SCAN of a compound with moments on an open d shell can be several times too narrow."], "on_the_method": {"known_error": "We have no test on magnets or on bands as narrow as its electrons' and holes', whose masses depend strongly on the functional, and whose real carriers often hop as small polarons."}}, "run_times": {"this_property": ["r²SCAN single point with band energies, 5 runs (10 atoms, 192 k-points, spin-polarised): from 25 s (bands at 76 k-points) to 50 s (bands at 295 k-points) on 16 vCPUs (AMD EPYC), summing to 3.5 min.", "BoltzTraP2, band interpolation and Boltzmann transport (10 atoms, 7 bands, 610 irreducible k-points): 7 s on 4 vCPUs (AMD EPYC).", "Together these used 57 vCPU-minutes."]}}